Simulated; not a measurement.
{"material": "amorphous In₄₆Zn₃₃Sn₂₁ oxide", "family": "amorphous oxide semiconductors", "design": {"base": "In", "second": "Sn", "second_percent": 21, "third": "Zn", "third_percent": 33, "fourth": null, "fourth_percent": 0}, "nominal_atomic_percent": {"In": 18.85, "O": 59.02, "Sn": 8.61, "Zn": 13.52}, "method": "One cell of this glass, which learned potentials quenched from the melt and DFT then relaxed. One cell's values scatter about the glass's. Springs kept the hot anions from pairing. So fast a quench leaves more disorder than a real glass has, and the composition may really crystallise or unmix. VASP then calculated the cells in r²SCAN+rVV10 at one k-point, without spin. A cell counts as relaxed if no force is over 0.15 eV/Å. A learned potential proposes how the ions follow a strain or a field, and directions in which it slides are pinned. That can leave one cell's modulus a fifth too high. The moduli are Voigt's averages, an upper bound. Neighbours are counted within 1.32 times the cation's usual distance to its three nearest anions, and their means are over the cations. The mean bond length averages each kind of bond's median. The formation energy is from the elements' crystals and molecules, whose runs had their own cutoff and k-meshes, with no correction. The electrons' responses are plain r²SCAN's. The spectrum is of independent electrons on a finer mesh, with the empty bands raised by HSE06's shift. Tauc's line is fitted where α is 30,000 to 200,000 per cm, and no gap is given where it ends well below the cells' lowest transitions. The index is at 633 nm, from ε∞ in a finite field, with that spectrum's dispersion.", "check_against_measurements": {"summary": "Against measurements on dense films and bulk glasses of oxides and oxynitrides, this method's mean error, and its root-mean-square error in a change, were: density 1% low and 5% (45 cases); Young's modulus 18% low and 21% (29 cases); index 1% high and 3% (34 cases); dielectric constant κ 3% low and 37% (76 cases); Tauc gap 13% low and 23% (31 cases, and 1 with no value). Over amorphous materials of all sorts, they were 1% high and 2% for 50 bond lengths, and 1% high and 13% for 53 coordination numbers. No formation energy or thermal conductivity was compared.", "properties": {"density": {"bar": "met", "least_change_taken_as_resolved": "12%"}, "Young's modulus": {"bar": "missed, with an error in a change of 21% (23% among films), against a bar of 11% and 64% for predicting no change", "least_change_taken_as_resolved": "26%"}, "refractive index": {"bar": "missed, with an error in a change of 4.1% among films, against a bar of 3.5% and 19% for predicting no change", "least_change_taken_as_resolved": "7%"}, "dielectric constant κ": {"bar": "missed, with an error in a change of 37% (45% among films), against a bar of 15% and 90% for predicting no change", "least_change_taken_as_resolved": "57%"}, "mean bond length": {"bar": "missed, with an error in a change of 2.7% among films, against a bar of 2% and 22% for predicting no change", "least_change_taken_as_resolved": "4%"}, "mean coordination number": {"bar": "missed, with an error in a change of 13% (15% among films), against a bar of 10% and 69% for predicting no change", "least_change_taken_as_resolved": "17%"}}}, "atoms_in_the_cell": {"In": 18, "O": 57, "Sn": 8, "Zn": 14}, "density_g_per_cm3": 6.47, "youngs_modulus_gpa": 99.303, "mean_coordination": 5.225, "mean_bond_length_angstrom": 2.093, "formation_energy_ev_per_atom": -1.706, "bulk_modulus_gpa": 111.384, "shear_modulus_gpa": 36.74, "failures": [], "structure_from_the_learned_potential": {"cubic_cell_side_angstrom": 10.766, "positions_angstrom": {"In": [[2.529, 8.463, 3.243], [3.129, 4.599, 4.144], [4.177, 1.429, 7.969], [5.441, 9.953, 2.694], [8.956, 8.673, 10.087], [7.162, 6.598, 1.049], [3.155, 8.826, 6.923], [5.783, 9.282, 8.859], [10.579, 7.854, 7.415], [2.917, 0.286, 10.714], [1.266, 0.427, 7.941], [7.938, 5.872, 7.017], [0.542, 3.1, 1.916], [6.285, 3.889, 3.515], [0.121, 5.834, 4.484], [6.009, 0.6, 5.521], [5.444, 7.293, 4.594], [5.075, 4.322, 6.943]], "O": [[4.992, 5.129, 0.221], [1.22, 9.621, 6.535], [2.84, 6.133, 2.712], [1.805, 7.329, 7.846], [0.592, 7.893, 4.304], [7.607, 3.944, 5.085], [2.99, 6.984, 10.646], [9.517, 10.347, 0.78], [8.746, 7.797, 1.152], [0.666, 4.433, 8.466], [6.209, 5.422, 8.277], [0.193, 5.15, 2.528], [3.538, 8.03, 5.076], [4.884, 5.26, 5.136], [1.664, 10.44, 3.725], [5.953, 7.598, 10.361], [2.556, 9.85, 9.03], [2.326, 1.62, 6.624], [7.767, 9.706, 8.758], [6.533, 3.062, 1.433], [0.202, 6.363, 10.471], [10.734, 9.072, 9.15], [4.061, 1.752, 1.081], [2.589, 1.832, 9.257], [3.372, 10.148, 1.8], [1.074, 1.257, 0.798], [8.082, 4.97, 0.068], [5.145, 2.394, 6.422], [5.836, 2.609, 9.247], [10.371, 3.544, 5.141], [1.772, 5.008, 5.552], [7.301, 1.321, 3.941], [1.869, 2.616, 3.499], [10.177, 3.298, 0.04], [8.713, 4.054, 8.09], [6.784, 10.729, 1.401], [4.989, 0.16, 9.863], [4.87, 10.376, 7.109], [7.293, 7.055, 5.499], [4.533, 0.571, 4.001], [4.714, 8.045, 2.683], [9.984, 6.072, 6.331], [4.641, 7.768, 7.982], [9.404, 2.3, 2.617], [6.363, 9.408, 4.542], [3.546, 4.824, 8.393], [10.305, 0.969, 5.33], [2.121, 4.19, 0.69], [1.198, 8.125, 1.569], [10.172, 1.067, 8.542], [9.299, 9.638, 3.507], [9.393, 9.196, 6.257], [4.343, 3.428, 3.062], [8.993, 6.801, 8.688], [7.837, 1.361, 6.666], [8.07, 1.747, 10.285], [6.246, 5.889, 2.742]], "Sn": [[10.063, 1.185, 10.528], [1.469, 6.13, 1.188], [4.518, 6.391, 9.416], [8.786, 2.288, 4.849], [2.997, 1.059, 2.925], [6.082, 1.443, 0.246], [0.095, 9.847, 4.852], [9.767, 5.058, 9.627]], "Zn": [[8.864, 10.662, 7.458], [8.442, 0.371, 2.452], [2.016, 5.532, 7.367], [6.496, 4.278, 9.941], [1.122, 2.213, 5.319], [2.091, 3.649, 9.564], [10.223, 8.775, 1.997], [10.364, 4.069, 6.933], [8.424, 3.253, 1.16], [1.639, 8.168, 9.741], [4.483, 6.465, 1.655], [4.019, 3.681, 1.147], [7.713, 2.321, 8.359], [8.109, 8.694, 4.862]]}}, "structure_relaxed_by_dft": {"cubic_cell_side_angstrom": 10.752, "positions_angstrom": {"In": [[2.331, 8.435, 3.253], [2.994, 4.593, 4.151], [4.173, 1.529, 8.03], [5.357, 9.792, 2.716], [9.026, 8.487, 10.043], [7.062, 6.651, 1.132], [3.141, 8.902, 6.84], [5.782, 9.199, 8.792], [10.516, 7.752, 7.257], [2.979, 0.148, 10.689], [1.237, 0.555, 7.953], [7.902, 5.749, 6.986], [0.642, 3.16, 1.811], [6.403, 3.574, 3.465], [10.73, 5.9, 4.324], [5.791, 0.631, 5.489], [5.429, 7.32, 4.73], [5.225, 4.298, 6.823]], "O": [[4.99, 5.126, 0.263], [1.298, 9.848, 6.451], [2.868, 6.272, 2.732], [1.797, 7.359, 7.541], [0.53, 7.941, 4.434], [7.209, 4.012, 5.593], [2.896, 7.007, 10.432], [9.61, 10.146, 0.66], [8.757, 7.681, 1.153], [0.75, 4.579, 8.367], [6.221, 5.36, 8.295], [0.292, 5.152, 2.452], [3.663, 8.418, 4.856], [4.485, 5.513, 5.345], [1.497, 10.464, 3.659], [5.996, 7.554, 10.253], [2.521, 9.857, 8.957], [2.101, 1.994, 6.737], [7.751, 9.604, 8.835], [6.501, 2.959, 1.379], [0.184, 6.362, 10.436], [10.692, 8.979, 8.944], [4.071, 1.632, 1.145], [2.614, 1.821, 9.346], [3.382, 9.888, 1.839], [1.304, 1.171, 1.023], [8.101, 4.945, 10.749], [4.926, 2.378, 6.304], [5.81, 2.523, 9.256], [10.092, 3.611, 4.987], [1.549, 4.972, 5.497], [7.329, 1.708, 4.051], [1.919, 2.664, 3.486], [10.367, 3.277, 10.631], [8.831, 3.929, 7.973], [6.802, 10.724, 1.604], [5.023, 0.021, 9.94], [4.772, 10.428, 7.142], [7.21, 7.18, 5.681], [4.477, 0.701, 3.831], [5.483, 7.709, 2.588], [9.847, 6.07, 6.158], [4.586, 7.734, 7.896], [9.52, 2.019, 1.996], [6.353, 9.577, 4.596], [3.609, 4.772, 8.356], [10.168, 1.073, 5.442], [2.19, 4.221, 0.632], [1.087, 8.085, 1.618], [10.151, 1.032, 8.718], [9.23, 9.703, 3.555], [9.375, 9.254, 6.29], [4.432, 3.928, 2.912], [9.014, 6.7, 8.595], [7.674, 1.244, 6.869], [8.07, 1.683, 10.329], [6.77, 5.483, 2.817]], "Sn": [[10.058, 1.167, 0.003], [1.572, 6.187, 1.081], [4.536, 6.368, 9.407], [8.573, 2.402, 5.471], [2.817, 0.951, 2.777], [6.13, 1.308, 0.276], [0.014, 9.947, 4.906], [9.81, 5.003, 9.547]], "Zn": [[8.911, 10.583, 7.679], [8.391, 0.483, 2.628], [2.231, 5.555, 7.234], [6.451, 4.242, 9.963], [1.007, 2.277, 5.23], [2.093, 3.676, 9.443], [10.099, 8.783, 2.017], [10.598, 4.218, 6.758], [8.395, 3.312, 1.035], [1.602, 8.114, 9.487], [4.745, 5.901, 2.17], [4.024, 3.543, 1.005], [7.792, 2.326, 8.516], [8.043, 8.766, 4.953]]}}, "run_times": ["melt and quench on the learned potential PET-MAD-S 1.6 (with VASP's single points, to correct its pressure), 6 runs (97 to 102 atoms): 2,168 to 6,129 s each on 16 vCPUs (AMD EPYC, Intel Xeon).", "r²SCAN+rVV10 relaxation in VASP, 6 runs (97 to 102 atoms): 505 to 10,417 s each on 16 vCPUs (AMD EPYC, Intel Xeon).", "r²SCAN response to a field in VASP, 4 runs (98 to 102 atoms): 1,647 to 2,986 s each on 16 vCPUs (AMD EPYC, Intel Xeon).", "r²SCAN+rVV10 force constants in VASP, 4 runs (98 to 102 atoms): 1,582 to 4,068 s each on 16 vCPUs (AMD EPYC, Intel Xeon).", "r²SCAN+rVV10 elastic constants in VASP, 6 runs (97 to 102 atoms): 2,305 to 7,299 s each on 16 vCPUs (AMD EPYC, Intel Xeon).", "HSE06 levels in VASP, 4 runs (98 to 102 atoms): 200 to 486 s each on 16 vCPUs (AMD EPYC, Intel Xeon).", "r²SCAN optical spectrum in VASP, 4 runs (98 to 102 atoms): 1,854 to 3,253 s each on 16 vCPUs (AMD EPYC)."]}